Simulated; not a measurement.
{"formula": "BaMnSi3O9", "space_group": "P-6c2", "property": "band gap and magnetic moments under pressure", "method": {"name": "r²SCAN+U (U = 1.7 eV on Mn), from cells of slightly less and more volume with the shape and atoms relaxed, at 0 K", "program": "dft", "known_error": "In our tests of r²SCAN on nine mostly stiff crystals without moments, the gap's dE/d ln V was on average 1.0 eV from the measured one and its dE/dP 7 meV per GPa, though a soft crystal's error per GPa can be many times that, and those tests say nothing of a magnet's slopes."}, "notes": ["The remaining notes are on the crystal's structure and ground state.", "In our tests on oxides, the gap in r²SCAN with a U missed measured ones by 0.5 eV on average, and was about as often too wide as too narrow.", "r²SCAN+U can choose the wrong magnetic order, or give one to a crystal that really has none."], "structure": {"cell": {"a": 6.584, "c": 9.639}, "sites": [["Ba", "2a", 0, 0, 0], ["Mn", "2c", "1/3", "2/3", 0], ["Si", "6k", 0.4529, 0.0383, 0.25], ["O", "6k", 0.4067, 0.263, 0.25], ["O", "12l", 0.1009, 0.4266, 0.1103]], "relaxed_in": "r²SCAN+U (U = 1.7 eV on Mn)", "starting_structure": "a guess, made by putting other elements into another crystal's structure, and relaxing or resizing it with learned potentials"}, "values": {"gap_slope_with_pressure_meV_per_GPa": 62.3, "gap_slope_with_log_volume_eV": -8.09, "least_direct_gap_slope_with_log_volume_eV": -8.09, "log_moment_slope_with_log_volume": 0.36, "hydrostatic_bulk_modulus_GPa": 130}, "ground_state": {"method": "r²SCAN+U", "program": "dft", "energy_above_hull_meV_per_atom": 0, "band_gap_eV": 2.85, "magnetic_order": "antiferromagnetic"}, "notes_on_the_results": {"notes": ["With 2% less and more volume (steps of 0.02 in ln V), and the shape and atoms relaxed, in the same magnetic order, the pressure changes by +2.72 and −2.48 GPa, which is a bulk modulus of 130 GPa. Each 1% of volume changes a by 0.36% and c by 0.27%.", "The r²SCAN+U gap changes by +162 meV when squeezed and by −161 meV when stretched, so dE/d ln V is −8.09 eV and dE/dP is 62.3 meV per GPa.", "The gap stays direct, so the least direct gap has nearly the same slope.", "The integral of the spin density's size, which is 0.24 μB per atom, changes by −0.69% when squeezed and by +0.75% when stretched, so d ln m/d ln V is 0.36."]}, "run_times": {"this_property": ["r²SCAN+U relaxation in a fixed cell, 6 runs (56 atoms, 60 k-points, spin-polarised): from 66 s (2 steps) to 2.4 min (6 steps) on 16 vCPUs (AMD EPYC), summing to 10 min.", "r²SCAN+U single point with band energies, 3 runs (56 atoms, 60 k-points, bands at 70 k-points, spin-polarised): 2.6 to 3.0 min each on 16 vCPUs (AMD EPYC), summing to 8.4 min.", "Together these used 5.0 vCPU-hours."]}}